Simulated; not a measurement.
{"material": "amorphous Ho₀.₇Tb₀.₃O₁.₅ on GaN", "family": "amorphous insulators on GaN and silicon carbide", "design": {"channel": "GaN", "host": "Ho", "guest": "Tb", "share": 0.3, "nitrogen": 0}, "what": "one periodic stack of partly crystallised Ho₀.₇Tb₀.₃O₁.₅ and GaN(0001), with two interfaces", "formula": "Ga120Ho28Tb12H18N120O69", "method": "Quenched from the melt with the learned potential PET-MAD, and partly relaxed in r²SCAN (our DFT code) with the channel's inner planes held. The barriers use this stack's line-up, HSE06 edges for the channel, and dielectric-dependent PBE0 edges for the vibrating glass. The channel is two mirrored halves, whose backs are capped with hydrogen and face each other across a gap.", "check_against_measurements": {"summary": "Barriers for holes were compared with 18 photoemission values from three groups, mostly of simple oxides on GaN. A change of insulator within one group's values was 0.63 eV off, against 1.03 eV for predicting no change, but among the metal oxides alone it was hardly better than predicting no change. Barriers for electrons failed the same check (1.6 eV off, no better than no change), and oxynitrides, the interface's own dipole and the other properties are unchecked.", "properties": {"barrier for holes": {"bar": "missed, with an error in a change of 0.63 eV, where 0.5 was allowed and predicting no change gives 1.03", "least_change_taken_as_resolved": "0.65 eV"}}, "failed": {"barrier for electrons": "an error in a change of 1.63 eV, against a bar of 0.50 and 1.60 for predicting no change"}}, "known_limit": "Against 12 measured cases on GaN and SiC, ten of this method's conduction edges were within about 0.8 eV, as often high as low. MgO's was about 3 eV too low, and that of an oxide of Al and Ti 1.5 eV too high. So a change in the barrier for electrons between insulators was no better than predicting none. Where our DFT code holds a lanthanide's 4f shell in the core, it uses pslibrary's PAW files with an added f projector. That projector was set by agreement with VASP, so a repeat in VASP isn't wholly independent.", "caveats": ["The learned potential treated Ho as Y. DFT has Ho with its 4f shell in the core, so the edges leave out any 4f levels.", "The learned potential treated Tb as Y. DFT has Tb with its 4f shell in the core, so the edges leave out any 4f levels.", "By our own rule, a cell is partly crystallised if its cations' strongest Bragg peak is over half a perfect crystal's. Glassy ones have 0.15 to 0.4 of it, and some lie between.", "The hybrid's gaps of these glasses can miss those of real films by about 2 eV either way. Silica's is 9.9 eV against a measured 8.9 (Afanas'ev and Stesmans, 2000), and MgO's barriers on GaN are 2.3 eV for holes and 0.1 for electrons, against a measured 1.2 and 2.8 (Supardan and colleagues, 2019)."], "quench_ps": 13.8, "partly_crystallised": true, "strongest_bragg_peak_of_the_cations": 0.511, "barriers_ev": {"electrons": 1.279, "holes": 1.201}, "r2scan_gap_at_one_k_point_ev": 2.046, "largest_force_left_ev_angstrom": 0.072, "structure_from_learned_potential": {"lattice_angstrom": [[9.567, 5.524, 0.0], [-9.567, 5.524, 0.0], [0.0, 0.0, 45.762]], "sites_fractional": [["Ga", 0.0047, 0.4972, 0.6129], ["Ga", 0.1687, 0.8317, 0.6147], ["Ga", 0.0029, 0.0005, 0.612], ["Ga", 0.1773, 0.338, 0.6112], ["Ga", 0.3367, 0.671, 0.6145], ["Ga", 0.3357, 0.167, 0.614], ["Ga", 0.5055, 0.5047, 0.6138], ["Ga", 0.6704, 0.838, 0.6139], ["Ga", 0.5026, 0.0015, 0.6154], ["Ga", 0.6697, 0.3318, 0.6024], ["Ga", 0.8378, 0.6682, 0.6143], ["Ga", 0.8403, 0.1684, 0.6127], ["N", 0.1685, 0.6665, 0.5994], ["N", 0.3359, 0.0001, 0.6001], ["N", 0.1713, 0.1673, 0.5984], ["N", 0.3432, 0.5082, 0.5986], ["N", 0.504, 0.8377, 0.5995], ["N", 0.5026, 0.3355, 0.599], ["N", 0.6722, 0.67, 0.5998], ["N", 0.8361, 0.0011, 0.5986], ["N", 0.67, 0.1647, 0.5985], ["N", 0.8373, 0.5012, 0.5987], ["N", 0.003, 0.831, 0.5991], ["N", 0.0058, 0.3331, 0.5981], ["Ga", 0.1678, 0.6674, 0.5569], ["Ga", 0.3334, 0.9994, 0.5573], ["Ga", 0.1669, 0.1664, 0.5562], ["Ga", 0.3348, 0.5021, 0.5564], ["Ga", 0.5004, 0.8335, 0.5571], ["Ga", 0.4971, 0.3336, 0.5554], ["Ga", 0.6675, 0.6676, 0.557], ["Ga", 0.8334, 0.9994, 0.5563], ["Ga", 0.6666, 0.1626, 0.5553], ["Ga", 0.8368, 0.5034, 0.5553], ["Ga", 0.001, 0.833, 0.5567], ["Ga", 0.0007, 0.3332, 0.5561], ["N", 0.0, 0.5, 0.5424], ["N", 0.1667, 0.8333, 0.5424], ["N", 0.0, 0.0, 0.5424], ["N", 0.1667, 0.3333, 0.5424], ["N", 0.3333, 0.6667, 0.5424], ["N", 0.3333, 0.1667, 0.5424], ["N", 0.5, 0.5, 0.5424], ["N", 0.6667, 0.8333, 0.5424], ["N", 0.5, 0.0, 0.5424], ["N", 0.6667, 0.3333, 0.5424], ["N", 0.8333, 0.6667, 0.5424], ["N", 0.8333, 0.1667, 0.5424], ["Ga", 0.0, 0.5, 0.4996], ["Ga", 0.1667, 0.8333, 0.4996], ["Ga", 0.0, 0.0, 0.4996], ["Ga", 0.1667, 0.3333, 0.4996], ["Ga", 0.3333, 0.6667, 0.4996], ["Ga", 0.3333, 0.1667, 0.4996], ["Ga", 0.5, 0.5, 0.4996], ["Ga", 0.6667, 0.8333, 0.4996], ["Ga", 0.5, 0.0, 0.4996], ["Ga", 0.6667, 0.3333, 0.4996], ["Ga", 0.8333, 0.6667, 0.4996], ["Ga", 0.8333, 0.1667, 0.4996], ["N", 0.1667, 0.6667, 0.4856], ["N", 0.3333, 1.0, 0.4856], ["N", 0.1667, 0.1667, 0.4856], ["N", 0.3333, 0.5, 0.4856], ["N", 0.5, 0.8333, 0.4856], ["N", 0.5, 0.3333, 0.4856], ["N", 0.6667, 0.6667, 0.4856], ["N", 0.8333, 1.0, 0.4856], ["N", 0.6667, 0.1667, 0.4856], ["N", 0.8333, 0.5, 0.4856], ["N", 0.0, 0.8333, 0.4856], ["N", 1.0, 0.3333, 0.4856], ["Ga", 0.1667, 0.6667, 0.4429], ["Ga", 0.3333, 1.0, 0.4429], ["Ga", 0.1667, 0.1667, 0.4429], ["Ga", 0.3333, 0.5, 0.4429], ["Ga", 0.5, 0.8333, 0.4429], ["Ga", 0.5, 0.3333, 0.4429], ["Ga", 0.6667, 0.6667, 0.4429], ["Ga", 0.8333, 1.0, 0.4429], ["Ga", 0.6667, 0.1667, 0.4429], ["Ga", 0.8333, 0.5, 0.4429], ["Ga", 0.0, 0.8333, 0.4429], ["Ga", 1.0, 0.3333, 0.4429], ["N", 0.0, 0.5, 0.4289], ["N", 0.1667, 0.8333, 0.4289], ["N", 0.0, 0.0, 0.4289], ["N", 0.1667, 0.3333, 0.4289], ["N", 0.3333, 0.6667, 0.4289], ["N", 0.3333, 0.1667, 0.4289], ["N", 0.5, 0.5, 0.4289], ["N", 0.6667, 0.8333, 0.4289], ["N", 0.5, 0.0, 0.4289], ["N", 0.6667, 0.3333, 0.4289], ["N", 0.8333, 0.6667, 0.4289], ["N", 0.8333, 0.1667, 0.4289], ["Ga", 0.0, 0.5, 0.3861], ["Ga", 0.1667, 0.8333, 0.3861], ["Ga", 0.0, 0.0, 0.3861], ["Ga", 0.1667, 0.3333, 0.3861], ["Ga", 0.3333, 0.6667, 0.3861], ["Ga", 0.3333, 0.1667, 0.3861], ["Ga", 0.5, 0.5, 0.3861], ["Ga", 0.6667, 0.8333, 0.3861], ["Ga", 0.5, 0.0, 0.3861], ["Ga", 0.6667, 0.3333, 0.3861], ["Ga", 0.8333, 0.6667, 0.3861], ["Ga", 0.8333, 0.1667, 0.3861], ["N", 0.1667, 0.6667, 0.3721], ["N", 0.3333, 1.0, 0.3721], ["N", 0.1667, 0.1667, 0.3721], ["N", 0.3333, 0.5, 0.3721], ["N", 0.5, 0.8333, 0.3721], ["N", 0.5, 0.3333, 0.3721], ["N", 0.6667, 0.6667, 0.3721], ["N", 0.8333, 1.0, 0.3721], ["N", 0.6667, 0.1667, 0.3721], ["N", 0.8333, 0.5, 0.3721], ["N", 0.0, 0.8333, 0.3721], ["N", 1.0, 0.3333, 0.3721], ["H", 0.3333, 1.0, 0.3498], ["H", 0.1667, 0.1667, 0.3498], ["H", 0.3333, 0.5, 0.3498], ["H", 0.5, 0.8333, 0.3498], ["H", 0.6667, 0.6667, 0.3498], ["H", 0.6667, 0.1667, 0.3498], ["H", 0.8333, 0.5, 0.3498], ["H", 0.0, 0.8333, 0.3498], ["H", 1.0, 0.3333, 0.3498], ["Ga", 0.9967, 0.5022, 0.0016], ["Ga", 0.1612, 0.8317, 0.9991], ["Ga", 0.0042, 0.0078, 0.9977], ["Ga", 0.1647, 0.3354, 0.0016], ["Ga", 0.3298, 0.665, 0.0008], ["Ga", 0.3308, 0.1643, 0.0022], ["Ga", 0.495, 0.4943, 0.9996], ["Ga", 0.6638, 0.831, 0.9988], ["Ga", 0.4969, 0.9969, 0.0008], ["Ga", 0.6659, 0.3351, 0.9996], ["Ga", 0.8295, 0.6669, 0.9985], ["Ga", 0.8291, 0.1635, 0.001], ["N", 0.1642, 0.6671, 0.0145], ["N", 0.3294, 0.9954, 0.0143], ["N", 0.1657, 0.1688, 0.0147], ["N", 0.3325, 0.5001, 0.0145], ["N", 0.4994, 0.8322, 0.014], ["N", 0.4987, 0.332, 0.0146], ["N", 0.6623, 0.6639, 0.013], ["N", 0.8319, 0.9974, 0.0133], ["N", 0.6632, 0.1663, 0.0139], ["N", 0.8297, 0.5023, 0.0141], ["N", 0.9959, 0.8354, 0.0127], ["N", 0.9956, 0.3329, 0.0144], ["Ga", 0.1667, 0.6672, 0.0568], ["Ga", 0.3326, 0.9988, 0.0568], ["Ga", 0.1659, 0.1663, 0.057], ["Ga", 0.3338, 0.5002, 0.0569], ["Ga", 0.5005, 0.8332, 0.0566], ["Ga", 0.5003, 0.3337, 0.0569], ["Ga", 0.6663, 0.6664, 0.056], ["Ga", 0.8335, 0.9991, 0.0561], ["Ga", 0.6662, 0.1669, 0.0566], ["Ga", 0.8325, 0.5006, 0.0567], ["Ga", 0.9994, 0.8338, 0.0558], ["Ga", 0.9994, 0.3333, 0.057], ["N", 0.0, 0.5, 0.0707], ["N", 0.1667, 0.8333, 0.0707], ["N", 0.0, 0.0, 0.0707], ["N", 0.1667, 0.3333, 0.0707], ["N", 0.3333, 0.6667, 0.0707], ["N", 0.3333, 0.1667, 0.0707], ["N", 0.5, 0.5, 0.0707], ["N", 0.6667, 0.8333, 0.0707], ["N", 0.5, 0.0, 0.0707], ["N", 0.6667, 0.3333, 0.0707], ["N", 0.8333, 0.6667, 0.0707], ["N", 0.8333, 0.1667, 0.0707], ["Ga", 0.0, 0.5, 0.1135], ["Ga", 0.1667, 0.8333, 0.1135], ["Ga", 0.0, 0.0, 0.1135], ["Ga", 0.1667, 0.3333, 0.1135], ["Ga", 0.3333, 0.6667, 0.1135], ["Ga", 0.3333, 0.1667, 0.1135], ["Ga", 0.5, 0.5, 0.1135], ["Ga", 0.6667, 0.8333, 0.1135], ["Ga", 0.5, 0.0, 0.1135], ["Ga", 0.6667, 0.3333, 0.1135], ["Ga", 0.8333, 0.6667, 0.1135], ["Ga", 0.8333, 0.1667, 0.1135], ["N", 0.1667, 0.6667, 0.1275], ["N", 0.3333, 1.0, 0.1275], ["N", 0.1667, 0.1667, 0.1275], ["N", 0.3333, 0.5, 0.1275], ["N", 0.5, 0.8333, 0.1275], ["N", 0.5, 0.3333, 0.1275], ["N", 0.6667, 0.6667, 0.1275], ["N", 0.8333, 1.0, 0.1275], ["N", 0.6667, 0.1667, 0.1275], ["N", 0.8333, 0.5, 0.1275], ["N", 0.0, 0.8333, 0.1275], ["N", 1.0, 0.3333, 0.1275], ["Ga", 0.1667, 0.6667, 0.1703], ["Ga", 0.3333, 1.0, 0.1703], ["Ga", 0.1667, 0.1667, 0.1703], ["Ga", 0.3333, 0.5, 0.1703], ["Ga", 0.5, 0.8333, 0.1703], ["Ga", 0.5, 0.3333, 0.1703], ["Ga", 0.6667, 0.6667, 0.1703], ["Ga", 0.8333, 1.0, 0.1703], ["Ga", 0.6667, 0.1667, 0.1703], ["Ga", 0.8333, 0.5, 0.1703], ["Ga", 0.0, 0.8333, 0.1703], ["Ga", 1.0, 0.3333, 0.1703], ["N", 0.0, 0.5, 0.1842], ["N", 0.1667, 0.8333, 0.1842], ["N", 0.0, 0.0, 0.1842], ["N", 0.1667, 0.3333, 0.1842], ["N", 0.3333, 0.6667, 0.1842], ["N", 0.3333, 0.1667, 0.1842], ["N", 0.5, 0.5, 0.1842], ["N", 0.6667, 0.8333, 0.1842], ["N", 0.5, 0.0, 0.1842], ["N", 0.6667, 0.3333, 0.1842], ["N", 0.8333, 0.6667, 0.1842], ["N", 0.8333, 0.1667, 0.1842], ["Ga", 0.0, 0.5, 0.227], ["Ga", 0.1667, 0.8333, 0.227], ["Ga", 0.0, 0.0, 0.227], ["Ga", 0.1667, 0.3333, 0.227], ["Ga", 0.3333, 0.6667, 0.227], ["Ga", 0.3333, 0.1667, 0.227], ["Ga", 0.5, 0.5, 0.227], ["Ga", 0.6667, 0.8333, 0.227], ["Ga", 0.5, 0.0, 0.227], ["Ga", 0.6667, 0.3333, 0.227], ["Ga", 0.8333, 0.6667, 0.227], ["Ga", 0.8333, 0.1667, 0.227], ["N", 0.1667, 0.6667, 0.241], ["N", 0.3333, 1.0, 0.241], ["N", 0.1667, 0.1667, 0.241], ["N", 0.3333, 0.5, 0.241], ["N", 0.5, 0.8333, 0.241], ["N", 0.5, 0.3333, 0.241], ["N", 0.6667, 0.6667, 0.241], ["N", 0.8333, 1.0, 0.241], ["N", 0.6667, 0.1667, 0.241], ["N", 0.8333, 0.5, 0.241], ["N", 0.0, 0.8333, 0.241], ["N", 1.0, 0.3333, 0.241], ["H", 0.3333, 1.0, 0.2633], ["H", 0.1667, 0.1667, 0.2633], ["H", 0.3333, 0.5, 0.2633], ["H", 0.5, 0.8333, 0.2633], ["H", 0.6667, 0.6667, 0.2633], ["H", 0.6667, 0.1667, 0.2633], ["H", 0.8333, 0.5, 0.2633], ["H", 0.0, 0.8333, 0.2633], ["H", 1.0, 0.3333, 0.2633], ["O", 0.208, 0.3627, 0.6501], ["Tb", 0.1608, 0.9599, 0.8782], ["O", 0.8433, 0.1742, 0.6525], ["Ho", 0.6714, 0.4316, 0.6735], ["O", 0.3307, 0.1208, 0.8492], ["Ho", 0.4957, 0.6662, 0.6807], ["O", 0.6601, 0.2573, 0.8407], ["O", 0.1405, 0.1363, 0.8929], ["O", 0.3007, 0.4452, 0.9028], ["O", 0.9808, 0.4993, 0.9613], ["O", 0.2824, 0.5158, 0.7842], ["O", 0.1974, 0.7149, 0.7174], ["Tb", 0.6583, 0.8426, 0.7451], ["O", 0.8477, 0.9695, 0.7722], ["O", 0.8313, 0.9949, 0.7107], ["O", 0.7138, 0.7674, 0.8373], ["Ho", 0.6703, 0.0084, 0.9312], ["Ho", 0.1733, 0.0144, 0.679], ["O", 0.6565, 0.6677, 0.7754], ["O", 0.8335, 0.6431, 0.6546], ["O", 0.4949, 0.9918, 0.9596], ["Tb", 0.5068, 0.1892, 0.7375], ["O", 0.6794, 0.1709, 0.7216], ["O", 0.1429, 0.2947, 0.8425], ["O", 0.0165, 0.4341, 0.7104], ["Tb", 0.1995, 0.5293, 0.8729], ["O", 0.8025, 0.9756, 0.8974], ["O", 0.3322, 0.5068, 0.7077], ["Ho", 0.8178, 0.6893, 0.8667], ["O", 0.9775, 0.3257, 0.8908], ["O", 0.461, 0.3064, 0.905], ["O", 0.9355, 0.7198, 0.7704], ["O", 0.1713, 0.8289, 0.6555], ["Tb", 0.6899, 0.0422, 0.6847], ["Ho", 0.7463, 0.5879, 0.7425], ["Tb", 0.0322, 0.3129, 0.6762], ["O", 0.6587, 0.3418, 0.9594], ["O", 0.483, 0.4796, 0.9589], ["Tb", 0.071, 0.3648, 0.8014], ["O", 0.65, 0.6634, 0.9012], ["Ho", 0.8408, 0.8317, 0.6808], ["Tb", 0.9881, 0.6518, 0.9309], ["O", 0.3243, 0.0119, 0.7139], ["O", 0.6645, 0.8282, 0.9577], ["O", 0.8169, 0.5204, 0.8969], ["O", 0.6713, 0.6899, 0.7112], ["Tb", 0.3538, 0.8601, 0.6845], ["O", 0.0308, 0.5191, 0.7735], ["Ho", 0.3135, 0.8192, 0.933], ["Tb", 0.4927, 0.1657, 0.9364], ["Ho", 0.976, 0.1484, 0.872], ["O", 0.479, 0.4305, 0.8251], ["O", 0.8212, 0.6677, 0.9568], ["Tb", 0.0201, 0.099, 0.7417], ["O", 0.0281, 0.8592, 0.8368], ["O", 0.5434, 0.8475, 0.7828], ["O", 0.4895, 0.8205, 0.909], ["Ho", 0.2473, 0.2514, 0.9344], ["O", 0.4853, 0.1407, 0.7875], ["O", 0.5789, 0.9723, 0.8459], ["O", 0.3292, 0.1581, 0.9623], ["O", 0.0007, 0.9828, 0.6512], ["Ho", 0.0353, 0.6548, 0.8074], ["O", 0.2213, 0.839, 0.7907], ["O", 0.656, 0.1694, 0.9047], ["O", 0.3983, 0.6356, 0.8505], ["O", 0.6752, 0.8422, 0.6543], ["Ho", 0.2039, 0.5329, 0.7406], ["O", 0.5216, 0.351, 0.708], ["Ho", 0.9868, 0.3384, 0.9396], ["O", 0.3471, 0.1814, 0.6537], ["O", 0.8255, 0.1611, 0.9604], ["Ho", 0.6283, 0.0542, 0.8019], ["Ho", 0.3505, 0.3325, 0.8634], ["O", 0.0109, 0.8341, 0.7073], ["Ho", 0.8449, 0.3964, 0.8642], ["O", 0.1461, 0.8133, 0.959], ["Ho", 0.8623, 0.3399, 0.748], ["Ho", 0.8603, 0.8677, 0.9338], ["Ho", 0.5106, 0.0958, 0.869], ["Ho", 0.34, 0.3396, 0.6848], ["O", 0.8203, 0.5504, 0.8319], ["O", 0.0519, 0.2958, 0.7546], ["O", 0.8321, 0.2342, 0.7933], ["Ho", 0.4584, 0.6274, 0.9322], ["O", 0.021, 0.0352, 0.9575], ["O", 0.1538, 0.6554, 0.903], ["O", 0.3486, 0.6973, 0.6541], ["O", 0.1591, 0.3452, 0.9612], ["Tb", 0.0176, 0.6234, 0.6857], ["Ho", 0.5905, 0.8072, 0.8691], ["Ho", 0.6282, 0.3788, 0.8082], ["O", 0.5194, 0.0215, 0.6552], ["O", 0.1644, 0.0477, 0.7652], ["Ho", 0.6467, 0.4872, 0.9285], ["O", 0.6864, 0.3871, 0.7623], ["O", 0.523, 0.4999, 0.6545], ["Ho", 0.854, 0.8218, 0.7996], ["O", 0.3322, 0.6685, 0.9608], ["O", 0.8183, 0.507, 0.7071], ["O", 0.1375, 0.1788, 0.6998], ["O", 0.9723, 0.8119, 0.9014], ["Ho", 0.268, 0.0391, 0.8039], ["O", 0.9897, 0.474, 0.6521], ["Ho", 0.1456, 0.8482, 0.7454], ["O", 0.0459, 0.4999, 0.8381], ["O", 0.5229, 0.8477, 0.7072], ["O", 0.3417, 0.9914, 0.9032], ["Ho", 0.4766, 0.629, 0.8057]]}, "structure_after_r2scan": {"lattice_angstrom": [[9.567, 5.524, 0.0], [-9.567, 5.524, 0.0], [0.0, 0.0, 45.762]], "sites_fractional": [["Ga", 0.0044, 0.497, 0.6133], ["Ga", 0.1676, 0.8313, 0.6151], ["Ga", 0.0016, 0.9994, 0.6127], ["Ga", 0.176, 0.3371, 0.6114], ["Ga", 0.3358, 0.6708, 0.6148], ["Ga", 0.3342, 0.1659, 0.6146], ["Ga", 0.5038, 0.5044, 0.6141], ["Ga", 0.6694, 0.8373, 0.6145], ["Ga", 0.5019, 0.0009, 0.6156], ["Ga", 0.6692, 0.3318, 0.6032], ["Ga", 0.8367, 0.6677, 0.6147], ["Ga", 0.8397, 0.1679, 0.6131], ["N", 0.168, 0.6666, 0.5997], ["N", 0.3352, 0.9997, 0.6004], ["N", 0.17, 0.1661, 0.5988], ["N", 0.3419, 0.5077, 0.5988], ["N", 0.5035, 0.8373, 0.5997], ["N", 0.5015, 0.3349, 0.5995], ["N", 0.6711, 0.6694, 0.6001], ["N", 0.8353, 0.0004, 0.599], ["N", 0.6696, 0.1646, 0.5989], ["N", 0.8371, 0.5011, 0.599], ["N", 0.0021, 0.8306, 0.5994], ["N", 0.005, 0.3328, 0.5984], ["Ga", 0.1678, 0.6675, 0.5571], ["Ga", 0.3333, 0.9994, 0.5575], ["Ga", 0.1666, 0.1662, 0.5565], ["Ga", 0.3347, 0.5022, 0.5566], ["Ga", 0.5004, 0.8336, 0.5573], ["Ga", 0.497, 0.3335, 0.5557], ["Ga", 0.6675, 0.6678, 0.5573], ["Ga", 0.8334, 0.9993, 0.5567], ["Ga", 0.6666, 0.1628, 0.5556], ["Ga", 0.8368, 0.5035, 0.5556], ["Ga", 0.0009, 0.8331, 0.557], ["Ga", 0.0007, 0.3332, 0.5563], ["N", 0.0, 0.5, 0.5424], ["N", 0.1667, 0.8333, 0.5424], ["N", 0.0, 0.0, 0.5424], ["N", 0.1667, 0.3333, 0.5424], ["N", 0.3333, 0.6667, 0.5424], ["N", 0.3333, 0.1667, 0.5424], ["N", 0.5, 0.5, 0.5424], ["N", 0.6667, 0.8333, 0.5424], ["N", 0.5, 0.0, 0.5424], ["N", 0.6667, 0.3333, 0.5424], ["N", 0.8333, 0.6667, 0.5424], ["N", 0.8333, 0.1667, 0.5424], ["Ga", 0.0, 0.5, 0.4996], ["Ga", 0.1667, 0.8333, 0.4996], ["Ga", 0.0, 0.0, 0.4996], ["Ga", 0.1667, 0.3333, 0.4996], ["Ga", 0.3333, 0.6667, 0.4996], ["Ga", 0.3333, 0.1667, 0.4996], ["Ga", 0.5, 0.5, 0.4996], ["Ga", 0.6667, 0.8333, 0.4996], ["Ga", 0.5, 0.0, 0.4996], ["Ga", 0.6667, 0.3333, 0.4996], ["Ga", 0.8333, 0.6667, 0.4996], ["Ga", 0.8333, 0.1667, 0.4996], ["N", 0.1667, 0.6667, 0.4856], ["N", 0.3333, 1.0, 0.4856], ["N", 0.1667, 0.1667, 0.4856], ["N", 0.3333, 0.5, 0.4856], ["N", 0.5, 0.8333, 0.4856], ["N", 0.5, 0.3333, 0.4856], ["N", 0.6667, 0.6667, 0.4856], ["N", 0.8333, 1.0, 0.4856], ["N", 0.6667, 0.1667, 0.4856], ["N", 0.8333, 0.5, 0.4856], ["N", 0.0, 0.8333, 0.4856], ["N", 1.0, 0.3333, 0.4856], ["Ga", 0.1667, 0.6667, 0.4429], ["Ga", 0.3333, 1.0, 0.4429], ["Ga", 0.1667, 0.1667, 0.4429], ["Ga", 0.3333, 0.5, 0.4429], ["Ga", 0.5, 0.8333, 0.4429], ["Ga", 0.5, 0.3333, 0.4429], ["Ga", 0.6667, 0.6667, 0.4429], ["Ga", 0.8333, 1.0, 0.4429], ["Ga", 0.6667, 0.1667, 0.4429], ["Ga", 0.8333, 0.5, 0.4429], ["Ga", 0.0, 0.8333, 0.4429], ["Ga", 1.0, 0.3333, 0.4429], ["N", 0.0, 0.5, 0.4289], ["N", 0.1667, 0.8333, 0.4289], ["N", 0.0, 0.0, 0.4289], ["N", 0.1667, 0.3333, 0.4289], ["N", 0.3333, 0.6667, 0.4289], ["N", 0.3333, 0.1667, 0.4289], ["N", 0.5, 0.5, 0.4289], ["N", 0.6667, 0.8333, 0.4289], ["N", 0.5, 0.0, 0.4289], ["N", 0.6667, 0.3333, 0.4289], ["N", 0.8333, 0.6667, 0.4289], ["N", 0.8333, 0.1667, 0.4289], ["Ga", 0.0, 0.5, 0.3861], ["Ga", 0.1667, 0.8333, 0.3861], ["Ga", 0.0, 0.0, 0.3861], ["Ga", 0.1667, 0.3333, 0.3861], ["Ga", 0.3333, 0.6667, 0.3861], ["Ga", 0.3333, 0.1667, 0.3861], ["Ga", 0.5, 0.5, 0.3861], ["Ga", 0.6667, 0.8333, 0.3861], ["Ga", 0.5, 0.0, 0.3861], ["Ga", 0.6667, 0.3333, 0.3861], ["Ga", 0.8333, 0.6667, 0.3861], ["Ga", 0.8333, 0.1667, 0.3861], ["N", 0.1667, 0.6667, 0.3721], ["N", 0.3333, 1.0, 0.3721], ["N", 0.1667, 0.1667, 0.3721], ["N", 0.3333, 0.5, 0.3721], ["N", 0.5, 0.8333, 0.3721], ["N", 0.5, 0.3333, 0.3721], ["N", 0.6667, 0.6667, 0.3721], ["N", 0.8333, 1.0, 0.3721], ["N", 0.6667, 0.1667, 0.3721], ["N", 0.8333, 0.5, 0.3721], ["N", 0.0, 0.8333, 0.3721], ["N", 1.0, 0.3333, 0.3721], ["H", 0.3333, 1.0, 0.3498], ["H", 0.1667, 0.1667, 0.3498], ["H", 0.3333, 0.5, 0.3498], ["H", 0.5, 0.8333, 0.3498], ["H", 0.6667, 0.6667, 0.3498], ["H", 0.6667, 0.1667, 0.3498], ["H", 0.8333, 0.5, 0.3498], ["H", 0.0, 0.8333, 0.3498], ["H", 1.0, 0.3333, 0.3498], ["Ga", 0.9968, 0.502, 0.0015], ["Ga", 0.1617, 0.8321, 0.9991], ["Ga", 0.0013, 0.0055, 0.998], ["Ga", 0.1636, 0.3342, 0.0013], ["Ga", 0.3301, 0.6653, 0.0002], ["Ga", 0.3294, 0.165, 0.0018], ["Ga", 0.4946, 0.4949, 0.999], ["Ga", 0.6636, 0.8318, 0.9987], ["Ga", 0.497, 0.9975, 0.0008], ["Ga", 0.6657, 0.3362, 0.9996], ["Ga", 0.8295, 0.6672, 0.9985], ["Ga", 0.8285, 0.1636, 0.0012], ["N", 0.1649, 0.6672, 0.0143], ["N", 0.3296, 0.9968, 0.014], ["N", 0.1642, 0.168, 0.0147], ["N", 0.332, 0.4998, 0.0141], ["N", 0.4991, 0.8324, 0.0139], ["N", 0.4981, 0.3328, 0.0144], ["N", 0.662, 0.6641, 0.0127], ["N", 0.8304, 0.9974, 0.0136], ["N", 0.6628, 0.1673, 0.0139], ["N", 0.8303, 0.5029, 0.014], ["N", 0.9961, 0.8343, 0.0128], ["N", 0.9955, 0.333, 0.0143], ["Ga", 0.1668, 0.6672, 0.0567], ["Ga", 0.3326, 0.9991, 0.0566], ["Ga", 0.1658, 0.1664, 0.0569], ["Ga", 0.3337, 0.5002, 0.0566], ["Ga", 0.5004, 0.8332, 0.0565], ["Ga", 0.5001, 0.3338, 0.0567], ["Ga", 0.6662, 0.6664, 0.0559], ["Ga", 0.8332, 0.9991, 0.0562], ["Ga", 0.666, 0.167, 0.0566], ["Ga", 0.8326, 0.5008, 0.0566], ["Ga", 0.9993, 0.8336, 0.0558], ["Ga", 0.9995, 0.3333, 0.0569], ["N", 0.0, 0.5, 0.0707], ["N", 0.1667, 0.8333, 0.0707], ["N", 0.0, 0.0, 0.0707], ["N", 0.1667, 0.3333, 0.0707], ["N", 0.3333, 0.6667, 0.0707], ["N", 0.3333, 0.1667, 0.0707], ["N", 0.5, 0.5, 0.0707], ["N", 0.6667, 0.8333, 0.0707], ["N", 0.5, 0.0, 0.0707], ["N", 0.6667, 0.3333, 0.0707], ["N", 0.8333, 0.6667, 0.0707], ["N", 0.8333, 0.1667, 0.0707], ["Ga", 0.0, 0.5, 0.1135], ["Ga", 0.1667, 0.8333, 0.1135], ["Ga", 0.0, 0.0, 0.1135], ["Ga", 0.1667, 0.3333, 0.1135], ["Ga", 0.3333, 0.6667, 0.1135], ["Ga", 0.3333, 0.1667, 0.1135], ["Ga", 0.5, 0.5, 0.1135], ["Ga", 0.6667, 0.8333, 0.1135], ["Ga", 0.5, 0.0, 0.1135], ["Ga", 0.6667, 0.3333, 0.1135], ["Ga", 0.8333, 0.6667, 0.1135], ["Ga", 0.8333, 0.1667, 0.1135], ["N", 0.1667, 0.6667, 0.1275], ["N", 0.3333, 1.0, 0.1275], ["N", 0.1667, 0.1667, 0.1275], ["N", 0.3333, 0.5, 0.1275], ["N", 0.5, 0.8333, 0.1275], ["N", 0.5, 0.3333, 0.1275], ["N", 0.6667, 0.6667, 0.1275], ["N", 0.8333, 1.0, 0.1275], ["N", 0.6667, 0.1667, 0.1275], ["N", 0.8333, 0.5, 0.1275], ["N", 0.0, 0.8333, 0.1275], ["N", 1.0, 0.3333, 0.1275], ["Ga", 0.1667, 0.6667, 0.1703], ["Ga", 0.3333, 1.0, 0.1703], ["Ga", 0.1667, 0.1667, 0.1703], ["Ga", 0.3333, 0.5, 0.1703], ["Ga", 0.5, 0.8333, 0.1703], ["Ga", 0.5, 0.3333, 0.1703], ["Ga", 0.6667, 0.6667, 0.1703], ["Ga", 0.8333, 1.0, 0.1703], ["Ga", 0.6667, 0.1667, 0.1703], ["Ga", 0.8333, 0.5, 0.1703], ["Ga", 0.0, 0.8333, 0.1703], ["Ga", 1.0, 0.3333, 0.1703], ["N", 0.0, 0.5, 0.1842], ["N", 0.1667, 0.8333, 0.1842], ["N", 0.0, 0.0, 0.1842], ["N", 0.1667, 0.3333, 0.1842], ["N", 0.3333, 0.6667, 0.1842], ["N", 0.3333, 0.1667, 0.1842], ["N", 0.5, 0.5, 0.1842], ["N", 0.6667, 0.8333, 0.1842], ["N", 0.5, 0.0, 0.1842], ["N", 0.6667, 0.3333, 0.1842], ["N", 0.8333, 0.6667, 0.1842], ["N", 0.8333, 0.1667, 0.1842], ["Ga", 0.0, 0.5, 0.227], ["Ga", 0.1667, 0.8333, 0.227], ["Ga", 0.0, 0.0, 0.227], ["Ga", 0.1667, 0.3333, 0.227], ["Ga", 0.3333, 0.6667, 0.227], ["Ga", 0.3333, 0.1667, 0.227], ["Ga", 0.5, 0.5, 0.227], ["Ga", 0.6667, 0.8333, 0.227], ["Ga", 0.5, 0.0, 0.227], ["Ga", 0.6667, 0.3333, 0.227], ["Ga", 0.8333, 0.6667, 0.227], ["Ga", 0.8333, 0.1667, 0.227], ["N", 0.1667, 0.6667, 0.241], ["N", 0.3333, 1.0, 0.241], ["N", 0.1667, 0.1667, 0.241], ["N", 0.3333, 0.5, 0.241], ["N", 0.5, 0.8333, 0.241], ["N", 0.5, 0.3333, 0.241], ["N", 0.6667, 0.6667, 0.241], ["N", 0.8333, 1.0, 0.241], ["N", 0.6667, 0.1667, 0.241], ["N", 0.8333, 0.5, 0.241], ["N", 0.0, 0.8333, 0.241], ["N", 1.0, 0.3333, 0.241], ["H", 0.3333, 1.0, 0.2633], ["H", 0.1667, 0.1667, 0.2633], ["H", 0.3333, 0.5, 0.2633], ["H", 0.5, 0.8333, 0.2633], ["H", 0.6667, 0.6667, 0.2633], ["H", 0.6667, 0.1667, 0.2633], ["H", 0.8333, 0.5, 0.2633], ["H", 0.0, 0.8333, 0.2633], ["H", 1.0, 0.3333, 0.2633], ["O", 0.2057, 0.3593, 0.6503], ["Tb", 0.163, 0.966, 0.8792], ["O", 0.8436, 0.1729, 0.653], ["Ho", 0.6645, 0.4393, 0.6749], ["O", 0.333, 0.1255, 0.8495], ["Ho", 0.4907, 0.664, 0.6812], ["O", 0.6597, 0.261, 0.8418], ["O", 0.1464, 0.1471, 0.894], ["O", 0.3124, 0.4567, 0.9022], ["O", 0.9825, 0.4976, 0.9612], ["O", 0.2824, 0.5155, 0.7838], ["O", 0.1928, 0.7129, 0.7186], ["Tb", 0.6541, 0.8401, 0.7459], ["O", 0.842, 0.9726, 0.7735], ["O", 0.8276, 0.9884, 0.7113], ["O", 0.7266, 0.7794, 0.838], ["Ho", 0.6726, 0.0116, 0.9309], ["Ho", 0.1685, 0.0125, 0.6798], ["O", 0.6586, 0.6726, 0.7763], ["O", 0.8297, 0.6431, 0.6552], ["O", 0.4963, 0.9923, 0.9595], ["Tb", 0.5026, 0.1884, 0.7387], ["O", 0.6747, 0.1655, 0.7235], ["O", 0.1476, 0.3016, 0.8437], ["O", 0.0093, 0.4338, 0.7117], ["Tb", 0.2046, 0.5353, 0.8723], ["O", 0.8066, 0.9828, 0.8978], ["O", 0.3207, 0.5032, 0.7069], ["Ho", 0.8205, 0.691, 0.8666], ["O", 0.9813, 0.3304, 0.8911], ["O", 0.4649, 0.3124, 0.9049], ["O", 0.9317, 0.717, 0.7708], ["O", 0.1677, 0.8293, 0.656], ["Tb", 0.6881, 0.0409, 0.6854], ["Ho", 0.7438, 0.5872, 0.7437], ["Tb", 0.0319, 0.3147, 0.6771], ["O", 0.659, 0.3466, 0.9594], ["O", 0.4812, 0.4809, 0.9579], ["Tb", 0.0709, 0.3658, 0.8016], ["O", 0.6568, 0.6695, 0.9013], ["Ho", 0.8362, 0.8287, 0.6816], ["Tb", 0.9911, 0.6534, 0.9307], ["O", 0.3161, 0.0095, 0.7154], ["O", 0.6626, 0.8285, 0.9574], ["O", 0.8175, 0.521, 0.8965], ["O", 0.665, 0.6818, 0.7112], ["Tb", 0.3499, 0.8595, 0.6852], ["O", 0.0285, 0.518, 0.7739], ["Ho", 0.3177, 0.8209, 0.9325], ["Tb", 0.4926, 0.167, 0.9365], ["Ho", 0.9814, 0.1551, 0.8732], ["O", 0.4828, 0.4372, 0.8258], ["O", 0.8205, 0.6676, 0.9567], ["Tb", 0.0162, 0.0966, 0.7423], ["O", 0.035, 0.8616, 0.8363], ["O", 0.539, 0.846, 0.7839], ["O", 0.4946, 0.8258, 0.9084], ["Ho", 0.2653, 0.274, 0.9334], ["O", 0.4803, 0.1373, 0.789], ["O", 0.5841, 0.9783, 0.8458], ["O", 0.3279, 0.1647, 0.9619], ["O", 0.9959, 0.9788, 0.652], ["Ho", 0.0302, 0.6526, 0.8073], ["O", 0.2174, 0.8338, 0.7909], ["O", 0.6569, 0.1703, 0.9045], ["O", 0.406, 0.6472, 0.8498], ["O", 0.6715, 0.8394, 0.655], ["Ho", 0.1973, 0.5301, 0.7407], ["O", 0.5147, 0.3497, 0.7088], ["Ho", 0.9844, 0.3352, 0.9396], ["O", 0.341, 0.1779, 0.6544], ["O", 0.823, 0.1627, 0.9607], ["Ho", 0.6258, 0.0542, 0.8018], ["Ho", 0.3526, 0.3337, 0.8632], ["O", 0.0069, 0.8345, 0.7082], ["Ho", 0.8467, 0.3988, 0.8641], ["O", 0.152, 0.8141, 0.959], ["Ho", 0.858, 0.3395, 0.7491], ["Ho", 0.8553, 0.8641, 0.9331], ["Ho", 0.5131, 0.0978, 0.869], ["Ho", 0.335, 0.3375, 0.685], ["O", 0.8186, 0.5491, 0.8321], ["O", 0.0478, 0.2957, 0.7545], ["O", 0.8281, 0.2361, 0.7936], ["Ho", 0.4676, 0.6367, 0.9314], ["O", 0.0079, 0.0228, 0.9584], ["O", 0.1596, 0.6632, 0.9024], ["O", 0.347, 0.6969, 0.6543], ["O", 0.1556, 0.3417, 0.9609], ["Tb", 0.0123, 0.6222, 0.6864], ["Ho", 0.5973, 0.8149, 0.8684], ["Ho", 0.6252, 0.377, 0.8092], ["O", 0.5179, 0.0204, 0.6555], ["O", 0.1492, 0.0363, 0.7682], ["Ho", 0.6498, 0.4899, 0.9281], ["O", 0.6826, 0.3868, 0.7633], ["O", 0.5169, 0.5001, 0.655], ["Ho", 0.8578, 0.8268, 0.7995], ["O", 0.3368, 0.6706, 0.9603], ["O", 0.8119, 0.5061, 0.7081], ["O", 0.1359, 0.1767, 0.7004], ["O", 0.9714, 0.813, 0.9011], ["Ho", 0.2609, 0.0297, 0.8053], ["O", 0.992, 0.4747, 0.6526], ["Ho", 0.1414, 0.8463, 0.7461], ["O", 0.0452, 0.5017, 0.8379], ["O", 0.519, 0.8435, 0.7076], ["O", 0.3446, 0.9938, 0.9032], ["Ho", 0.4749, 0.6303, 0.8056]]}, "definitions": "The barrier for holes is the channel's valence edge less the insulator's, and that for electrons is the insulator's conduction edge less the channel's. By our own rule, the glass's valence edge passes over one filled level for every 20 anions, which in oxides usually puts it 0.2 to 0.7 eV under the highest, and with nitrogen can put it further. Its conduction edge passes over up to as many empty levels that are spread over fewer than ten atoms.", "run_times": ["r²SCAN and HSE06 on the channel's crystal in our DFT code (4 atoms): 11 s on 16 vCPUs (Intel Xeon).", "melt, quench and vibrations of the glass with PET-MAD, 6 runs (100 atoms): 1,574 to 2,303 s each on 4 vCPUs (AMD EPYC).", "r²SCAN relaxation of the glass in our DFT code, 6 runs (100 atoms): 156 to 821 s each on 16 vCPUs (Intel Xeon).", "levels of the glass in our DFT code, once with HSE06 and twice with dielectric-dependent PBE0, 6 runs (100 atoms): 279 to 412 s each on 16 vCPUs (Intel Xeon).", "melt and quench of the insulator on the channel with PET-MAD, 10 runs (277 atoms): 1,018 to 1,668 s each on 16 vCPUs (AMD EPYC, Intel Xeon).", "r²SCAN relaxation of the stack in our DFT code, 10 runs (367 atoms): 506 to 713 s each on 16 vCPUs (Intel Xeon)."]}